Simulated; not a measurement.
{"formula": "C12H24MgO2", "space_group": "P-1", "property": "surface energy and band edges", "of": {"face": "(0 1 0)", "termination": "H (out of H2C), with H (out of 4 H) at 0.47 Å, H at 0.75 Å, half a plane of C at 0.91 Å, half a plane of C at 1.28 Å, 3 H (out of 4 H) at 1.53 Å, H at 1.87 Å, HC (out of H2C) at 2.11 Å and H2C at 2.35 Å beneath it as cut"}, "method": {"name": "r²SCAN+rVV10 on a slab, with HSE06 for the band edges that are marked so", "program": "dft", "known_error": "In our tests on ten faces, ionisation energies were on average 0.4 eV off in HSE06 and 0.8 in r²SCAN, and up to 1.1 and 1.7 too low (MgO), and seven faces' affinities 0.3 and 0.4 eV off on average, and up to 0.9 and 1.2; the surface energy is untested."}, "notes": ["Layers, chains or molecules can stay where they began, with forces under the limit, so the outer atoms' moves are unsure.", "The cut isn't flat, but goes round some atoms.", "The cut breaks no bond between nearest neighbours.", "The slab is bare and stoichiometric. A learned potential (PET-OMat) chose its cut, and r²SCAN+rVV10 relaxed it from the crystal's own positions, with its middle held. A reconstruction may have been missed.", "The remaining notes are on the crystal's structure and ground state.", "The gap in r²SCAN+rVV10 is typically 20 to 30% too narrow, by our tests."], "caution": "The crystal's structure or ground state is in some doubt; see the notes after the results.", "values": {"surface_energy_J_per_m2": 0.13, "ionisation_energy_eV": 3.5, "electron_affinity_eV": -0.25, "ionisation_energy_hse06_eV": 4.0, "electron_affinity_hse06_eV": -0.67, "tensile_surface_stress_averaged_over_directions_N_per_m": 0.1, "outer_atoms_move_out_from_slab_middle_A": {"H": 0.03}}, "structure": {"cell": {"a": 7.225, "b": 7.734, "c": 11.6, "alpha": 86.19, "beta": 81.33, "gamma": 70.58}, "sites": [["Mg", "2i", 0.2162, 0.1607, 0.2326], ["H", "2i", 0.052, 0.571, 0.1449], ["H", "2i", -0.076, 0.9592, 0.3618], ["H", "2i", 0.0675, 0.3548, 0.6235], ["H", "2i", 0.0623, 0.9235, 0.0776], ["H", "2i", 0.1451, 0.2264, 0.8133], ["H", "2i", 0.137, 0.6109, 0.569], ["H", "2i", 0.136, 0.7007, 0.9055], ["H", "2i", 0.1895, 0.5609, 0.3261], ["H", "2i", 0.1811, 0.1942, 0.4641], ["H", "2i", 0.1737, 0.3251, 0.0128], ["H", "2i", 0.2825, 0.7506, 0.5903], ["H", "2i", 0.2661, 0.8257, 0.8092], ["H", "2i", 0.1581, 0.8535, 0.4112], ["H", "2i", 0.282, 0.7369, 0.0934], ["H", "2i", 0.3619, 0.2895, 0.4062], ["H", "2i", 0.312, -0.0024, 0.9578], ["H", "2i", 0.3921, 0.4189, 0.8553], ["H", "2i", 0.3497, 0.3541, 0.6696], ["H", "2i", 0.3975, 0.3182, 0.0541], ["H", "2i", 0.3883, 1.029, 0.6233], ["H", "2i", 0.4704, 0.1106, 0.8866], ["H", "2i", 0.5268, 0.4576, 0.6101], ["H", "2i", 0.4303, 0.8762, 0.4336], ["H", "2i", 0.537, 0.5577, 0.7982], ["C", "2i", 0.0118, 0.6999, 0.1906], ["C", "2i", 0.052, 0.6728, 0.3174], ["C", "2i", 0.0703, 0.8555, 0.3423], ["C", "2i", 0.1371, 0.8173, 0.1377], ["C", "2i", 0.2239, 0.6425, 0.6286], ["C", "2i", 0.222, 0.7021, 0.8199], ["C", "2i", 0.3144, 0.1696, 0.3986], ["C", "2i", 0.3005, 0.2341, 0.0534], ["C", "2i", 0.4007, 0.5289, 0.7931], ["C", "2i", 0.3881, 0.479, 0.6686], ["C", "2i", 0.4127, 0.07, 0.9746], ["C", "2i", 0.4736, -0.0013, 0.4383], ["O", "2i", 0.0932, 0.7092, 0.7345], ["O", "2i", 0.1719, 0.9066, 0.235]], "relaxed_in": "r²SCAN+rVV10", "starting_structure": "a measured one from the Crystallography Open Database", "slab": {"atoms": 234, "thickness_A": 21.9, "surface_cell": {"a": 7.23, "b": 11.6, "gamma": 98.7}}}, "ground_state": {"method": "r²SCAN+rVV10", "program": "dft", "energy_above_hull_meV_per_atom": 224, "magnetic_order": "none"}, "notes_on_the_results": {"notes": ["The slab's lowest empty level lies 0.6 eV below the crystal's conduction band. It isn't counted as a state of the face, since it is bound by under 0.7 eV, if at all, and so probably spreads into the vacuum.", "The remaining notes are on the crystal's structure and ground state.", "The crystal's relaxation moved far from the starting structure.", "Its volume ends 8% smaller than in the measured structure from which it began. The calculation leaves out thermal and zero-point expansion."]}, "run_times": {"this_property": ["The learned potential PET-OMat, first guess at the structure, which DFT may not use (78 atoms): 47 s on 4 vCPUs (Intel Xeon).", "The learned potential PET-OMat, screening and relaxations of candidate slabs, 5 runs: from 9 s (at most 128 atoms) to 33 min (at most 200 atoms, 8 faces) on 16 vCPUs (Intel Xeon), summing to 58 min.", "r²SCAN+rVV10 relaxation in a fixed cell, 10 runs (cell with vacuum): from 18 s (78 atoms, 25 k-points, 2 steps) to 5.6 min (234 atoms, 15 k-points, 14 steps) on 16 vCPUs, summing to 18 min.", "r²SCAN+rVV10 single point, 17 runs: from 7 s (78 atoms, 9 k-points, cell with vacuum) to 11 min (234 atoms, 35 k-points, cell with vacuum) on 16 vCPUs, summing to 35 min.", "r²SCAN+rVV10 single point with band energies, 4 runs: from 4 s (78 atoms, 12 k-points, bands at 1 k-point) to 2.2 min (234 atoms, 6 k-points, bands at 17 k-points, cell with vacuum) on 16 vCPUs, summing to 4.4 min.", "HSE06 single point with band energies (78 atoms, 12 k-points, bands at 3 k-points): 36 s on 32 vCPUs (Intel Xeon).", "HSE06 single point, 4 runs (cell with vacuum): from 25 s (78 atoms, 4 k-points) to 8.1 min (156 atoms, 6 k-points) on 16 vCPUs, summing to 11 min.", "Together these used 34 vCPU-hours.", "These runs were for 4 cuts of its faces together."]}}